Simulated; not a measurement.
{"formula": "MnF2", "space_group": "Pbcn", "property": "relaxed structure and formation energy", "method": {"name": "r²SCAN+U (U = 1.7 eV on Mn)", "program": "dft", "known_error": "On oxides and halides with a U in our tests, it missed measured formation enthalpies by 0.03 eV per atom and volumes by 1% on average. Its competing phases and elements may have used any of our builds. Put on one zero, their energies agreed within 0.13 meV per atom in nine of ten, but about one magnetic run in fifty ended in another state."}, "notes": ["A learned potential took the relaxation's first steps, and DFT finished it. No distortion of lower symmetry was looked for, except any that an order of spins or orbitals brings, so the crystal may be unstable against one.", "The hull is built from a list of measured and predicted phases of these elements, in the same method. Most of those were relaxed by a learned potential and then loosely by DFT, which in a few left the potential's cell as it was.", "The energies of the metals with a U, and of O₂, F₂ and Cl₂, each have a shift that is fitted to measured formation enthalpies.", "In our tests on fluorides of Cr and Co, the method favoured the metal's higher valence by about 0.2 eV per metal atom, which bears on the energy above the hull.", "The formation energy is relative to Mn's fitted energy and F₂'s fitted energy.", "In our tests on five chlorides and bromides, the gap in r²SCAN with a U was up to 1.5 eV too narrow. We have tested no fluoride, whose gap may be several eV too narrow.", "r²SCAN+U can choose the wrong magnetic order, or give one to a crystal that really has none."], "caution": "Some of these results are doubtful; see the notes after them.", "structure": {"cell": {"a": 4.956, "b": 5.817, "c": 5.364}, "sites": [["Mn", "4c", 0, 0.1708, 0.25], ["F", "8d", 0.2285, 0.1059, 0.5789]], "relaxed_in": "r²SCAN+U (U = 1.7 eV on Mn)", "before_relaxation": {"source": "a calculated one from the Materials Project", "space_group": "Pbcn", "cell": {"a": 4.938, "b": 5.807, "c": 5.362}, "sites": [["Mn", "4c", 0, 0.1712, 0.25], ["F", "8d", 0.2294, 0.1048, 0.5779]]}}, "values": {"formation_energy_eV_per_atom": -2.954, "energy_above_hull_meV_per_atom": 0, "band_gap_eV": 3.71, "gap_is_direct": false, "least_direct_gap_eV": 3.88, "density_g_per_cm3": 3.99, "volume_Å3_per_atom": 12.89, "magnetic_order": "antiferromagnetic", "kind_of_order_is_decided_in_this_method": true, "net_moment_μB_per_formula_unit": 0.0, "dimensions_of_bonding": 3, "is_polar": false, "nearest_neighbours_Å": {"Mn–F": 2.08}, "neighbours": {"Mn": "6 F (2 at 2.08, 2 at 2.13 and 2 at 2.17 Å) [MnF₆ octahedron, angles 78 to 103°]", "F": "3 Mn (1 at 2.08, 1 at 2.13 and 1 at 2.17 Å)"}, "shortest_distances_of_other_pairs_Å": {"Mn–Mn": 3.34}, "lowest_mixture_of_other_formulas": [{"formula": "Mn7F16", "space_group": "R-3", "share_of_atoms": 0.958, "formation_energy_eV_per_atom": -2.863, "structure_is_from": "Alexandria"}, {"formula": "Mn", "share_of_atoms": 0.042}], "energy_above_that_mixture_meV_per_atom": -210}, "measured": ["Measured on MnF2 (rutile, P42/mnm): band gap 9.0 eV.", "Measured on MnF2 (phase not stated): band gap 9.9 eV (polymorph uncertain).", "Measured: density 3.99 g/cm³ (orthorhombic high-pressure phase (II), X-ray density, X-ray diffraction).", "Measured on MnF2 (P42/mnm): formation enthalpy -803 kJ/mol (298 K).", "Measured on MnF2 (P42/mnm): formation enthalpy -794.96 kJ/mol (298 K).", "Measured on MnF2 (P42/mnm): formation enthalpy -795.5 kJ/mol (298 K).", "Measured on MnF2 (P42/mnm): volume 13.10 Å³/atom (diffraction)."], "notes_on_the_results": {"notes": ["Through its 6 F, Mn shares edges with 2 Mn, and corners with 8 Mn (Mn–F–Mn 127 to 128°).", "Another structure of this formula, a measured one (COD 9007535) in space group P4_2/mnm, lies 1 meV per atom above the crystal, which counts as a tie, and its volume is about 2% larger.", "The relaxed crystal is itself among the listed phases, one from the Materials Project, and the Materials Project or the COD lists a sample in its space group.", "The lowest calculated mixture of competing phases rests on the fitted energy of Mn, with which that metal's compounds are usually off by 0.1 eV for each of its atoms, and seldom by over 0.3. Alloys and other metal-rich compounds of Mn are left out in r²SCAN+U, and one of them might lower the mixture.", "Occupations of the d shells' natural orbitals, out of 1 for each spin, with U = 1.7 eV on Mn: Mn, majority 1.00 × 3, 0.99 × 2 and minority 0.07 × 2, 0.02 × 3.", "The band gap is indirect, from a point near k = (0.02, 0.02, 0.34) to Γ. The least direct gap lies at Γ. Here k is in the reciprocal axes of the conventional cell."]}, "run_times": {"relaxation_and_ground_state": ["r²SCAN+U single point, 15 runs (spin-polarised): from 9 s (12 atoms, 72 k-points, light settings) to 29 s (24 atoms, 32 k-points, light settings) on 4 vCPUs (AMD EPYC), summing to 3.9 min.", "r²SCAN+U single point, 4 runs (spin-polarised): from 7 s to 11 s (both of those: 24 atoms, 36 k-points, light settings) on 16 vCPUs, summing to 37 s.", "r²SCAN+U relaxation, 2 runs (12 atoms, spin-polarised): 10 s (72 k-points, 6 steps) and 16 s (240 k-points, 5 steps) on 16 vCPUs (AMD EPYC).", "r²SCAN+U single point with band energies, 3 runs (12 atoms, 240 k-points, spin-polarised): from 11 s (bands at 27 k-points) to 18 s (bands at 128 k-points) on 16 vCPUs (AMD EPYC), summing to 41 s.", "Together these used 43 vCPU-minutes."]}}